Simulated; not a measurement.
{"formula": "Ni3Sn4", "space_group": "C2/m", "property": "dilute substitutional solute", "of": {"solute": "Zr"}, "method": {"name": "r²SCAN supercell, relaxed in a fixed cell and corrected for its strain", "program": "dft", "known_error": "In pure non-magnetic metals, plain r²SCAN missed 22 measured heats of solution by 0.13 eV on average and up to 0.5, 32 changes of volume by 0.6 Å³ and up to 3.8, with transition metals' the worst, and 18 bindings with a vacancy by 0.07 eV and up to 0.2, and all three heats at saturation were 0.3 to 0.7 eV too high; no compound was checked."}, "notes": ["One atom of Zr took the place of one of Sn or Ni in a supercell of 56 atoms that repeats every 9.6 Å, and the atoms were relaxed in the fixed cell. Each of four unlike sites was calculated.", "No site between the atoms was calculated. Each relaxation kept its starting symmetry, so a lower form with less would have been missed. Zero-point motion and the entropy of vibrations are left out.", "An element's sites are numbered in the order in which the structure lists them.", "The values leave out spin–orbit coupling.", "The remaining notes are on the crystal's structure and ground state.", "r²SCAN puts grey tin, the reference for Sn, about 0.1 eV per atom too far below white tin, the metal (against the real difference in Mehl et al., arXiv:2010.07168). So a metal's formation energy can be about 0.1 eV too high for each Sn atom, as our fit to measured intermetallics also finds, with a wide scatter. That changes its energy above the hull only where elemental Sn is a competing phase."], "structure": {"cell": {"a": 12.181, "b": 4.06, "c": 5.2, "beta": 105.09}, "sites": [["Ni", "2a", 0, 0, 0], ["Ni", "4i", 0.2154, 0, 0.3362], ["Sn", "4i", 0.1722, 0, 0.8126], ["Sn", "4i", 0.4274, 0, 0.6864]], "relaxed_in": "r²SCAN", "starting_structure": "a measured one from the Crystallography Open Database"}, "values": {"replaces": "Sn", "site": ["Sn", "4i", 0.1722, 0, 0.8126], "heat_of_solution_from_its_element_eV": -0.66, "chemical_potential_of_the_replaced_atom_for_that_heat_from_its_element_eV": 0.0, "heat_of_solution_at_saturation_eV": 1.18, "change_of_volume_Å3_per_solute_atom": 0.3}, "ground_state": {"method": "r²SCAN", "program": "dft", "energy_above_hull_meV_per_atom": 7, "magnetic_order": "none"}, "notes_on_the_results": {"notes": ["Its heat of solution on Sn1 is −0.66 eV, counted from ω-Zr (space group P6/mmm, lower in r²SCAN than its usual form), so dissolving it gives off heat. That is for the growth of the host that favours the solute most, with a chemical potential, counted from the element at 0 K, of 0.00 eV for Sn, in equilibrium with solid NiSn. It would be −0.53 eV on Sn2, 0.50 eV on Ni2 and 1.09 eV on Ni1, in the growth that favours each. At saturation the heat on Sn1 is 1.18 eV, with chemical potentials, counted from the elements at 0 K, of −1.84 eV for Zr and 0.00 eV for Sn, in equilibrium with solid NiSn and solid ZrNiSn from the Materials Project. The higher that is, the less dissolves.", "Relaxing moves the nearest atoms: 5 Ni by between 0.04 Å inwards and 0.11 Å outwards. By the cell's stress and the host's bulk modulus, each atom of Zr would swell the crystal by 0.3 Å³, or 2% of a mean atom's volume. The Zr has next to no moment."]}, "run_times": {"this_property": ["Choice of a supercell: 3 s on 16 vCPUs (AMD EPYC).", "r²SCAN single point, 11 runs: from 24 s (7 atoms, 1,440 k-points) to 4.8 min (56 atoms, 180 k-points) on 16 vCPUs (AMD EPYC), summing to 22 min.", "r²SCAN relaxation in a fixed cell, 8 runs (56 atoms, 18 k-points): from 35 s (4 steps) to 1.7 min (7 steps) on 16 vCPUs (AMD EPYC), summing to 8.8 min.", "Together these used 8.3 vCPU-hours.", "Its runs, timed or not, include those on the perfect crystal, but not any shared ones behind its elements' energies and its competing phases."]}}